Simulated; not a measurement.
{"formula": "Ti3OsSe8", "space_group": "C2/m", "property": "relaxed structure and formation energy", "method": {"name": "r²SCAN+rVV10", "program": "dft", "known_error": "On layered crystals in our tests, it missed measured formation enthalpies by 0.08 eV per atom and volumes by 1.9% on average. Its competing phases and elements may have used any of our builds. Put on one zero, their energies agreed within 0.13 meV per atom in nine of ten, but about one magnetic run in fifty ended in another state."}, "notes": ["A learned potential took the relaxation's first steps, and DFT finished it. No distortion of lower symmetry was looked for, except any that an order of spins or orbitals brings, so the crystal may be unstable against one.", "The hull is built from a list of measured and predicted phases of these elements, in the same method. Most of those were relaxed by a learned potential and then loosely by DFT, which in a few left the potential's cell as it was.", "In our tests the cohesive energies of 22 transition metals missed by 0.4 eV per atom on average, and a compound carries its elements' errors in proportion.", "The states at the Fermi level are averaged over about 0.1 eV.", "A label such as Ti1 counts that element's sites, in the structure's order.", "Our list of phases has no other structure of this formula, so none was compared.", "The calculation leaves out spin–orbit coupling, which is strong on Os, and can change or remove the moments, and with them the order and any gap.", "r²SCAN+rVV10 can give a metal moments that are too large, or that the real one lacks, and can choose the wrong order."], "structure": {"cell": {"a": 12.014, "b": 6.928, "c": 8.613, "beta": 134.24}, "sites": [["Ti", "2a", 0, 0, 0], ["Ti", "4e", 0.25, 0.25, 0], ["Os", "2b", 0, 0.5, 0], ["Se", "4i", 0.0404, 0, 0.7477], ["Se", "4i", 0.4614, 0, 0.2532], ["Se", "8j", 0.209, 0.2521, 0.2525]], "relaxed_in": "r²SCAN+rVV10", "before_relaxation": {"source": "a calculated one, made by putting other elements into a structure from the Materials Project or the Crystallography Open Database and relaxing it with the learned potential PET-OMat", "space_group": "C2/m", "cell": {"a": 11.985, "b": 6.915, "c": 9.042, "beta": 131.29}, "sites": [["Ti", "2a", 0, 0, 0], ["Ti", "4e", 0.25, 0.25, 0], ["Os", "2b", 0, 0.5, 0], ["Se", "4i", 0.0502, 0, 0.7661], ["Se", "4i", 0.4512, 0, 0.2337], ["Se", "8j", 0.199, 0.2521, 0.2337]]}}, "values": {"formation_energy_eV_per_atom": -0.969, "energy_above_hull_meV_per_atom": 81, "cohesive_energy_eV_per_atom": 4.72, "band_gap_eV": 0.0, "states_at_fermi_level_per_eV_per_atom": 0.49, "unenhanced_sommerfeld_coefficient_mJ_per_K2_per_mol_of_atoms": 1.16, "density_g_per_cm3": 6.24, "volume_Å3_per_atom": 21.4, "magnetic_order": "antiferromagnetic", "kind_of_order_is_decided_in_this_method": true, "net_moment_μB_per_formula_unit": 0.0, "dimensions_of_bonding": 2, "is_polar": false, "nearest_neighbours_Å": {"Os–Se": 2.52, "Ti–Se": 2.54}, "neighbours": {"Ti1": "6 Se at 2.54 Å [TiSe₆ octahedron, angles 86 to 94°]", "Ti2": "6 Se (4 at 2.54 and 2 at 2.55 Å) [TiSe₆ octahedron, angles 86 to 94°]", "Os": "6 Se (4 at 2.52 and 2 at 2.53 Å) [OsSe₆ octahedron, angles 86 to 94°]", "Se1": "3 Ti at 2.54 Å", "Se2": "1 Os at 2.53 Å and 2 Ti at 2.55 Å", "Se3": "1 Os at 2.52 Å and 2 Ti at 2.54 Å"}, "shortest_distances_of_other_pairs_Å": {"Ti–Ti": 3.46, "Ti–Os": 3.46}, "lowest_mixture_of_other_formulas": [{"formula": "TiSe2", "space_group": "P-3m1", "share_of_atoms": 0.75, "formation_energy_eV_per_atom": -1.304, "structure_is_from": "the Materials Project"}, {"formula": "OsSe2", "space_group": "Pa-3", "share_of_atoms": 0.25, "formation_energy_eV_per_atom": -0.288, "structure_is_from": "the Materials Project"}], "energy_above_that_mixture_meV_per_atom": 81}, "notes_on_the_results": {"notes": ["Through its 6 Se, each Ti shares edges with 4 Ti and 2 Os. Through its 6 Se, Os shares edges with 6 Ti.", "The strongest bonds, judged by their lengths, form layers, and the shortest contact between those is Se–Se at 3.65 Å.", "The formation energy is relative to ω-Ti (lower in r²SCAN+rVV10 than its usual form), hcp Os and trigonal Se.", "Its bands and formation energy have no values with spin–orbit coupling, since the run with it ended with other moments than the run without, which may or may not be the coupling's doing. Those runs have no gap, with the coupling or without it."]}, "run_times": {"relaxation_and_ground_state": ["r²SCAN+rVV10 single point (12 atoms, 32 k-points, spin-polarised): 47 s on 4 vCPUs (Intel Xeon).", "r²SCAN+rVV10 single point, 13 runs (light settings): from 10 s (12 atoms, 192 k-points, spin-polarised) to 2.4 min (24 atoms, 108 k-points, spin-polarised) on 16 vCPUs, summing to 9.6 min.", "r²SCAN+rVV10 relaxation, 4 runs (spin-polarised): from 75 s (24 atoms, 160 k-points, 4 steps) to 1.8 min (12 atoms, 160 k-points, 7 steps) on 16 vCPUs (Intel Xeon), summing to 5.7 min.", "r²SCAN+rVV10 single point with band energies (24 atoms, 160 k-points, bands at 144 k-points, spin-polarised): 2.7 min on 16 vCPUs (Intel Xeon).", "r²SCAN+rVV10 single point with density of states (24 atoms, 50 k-points, 400-point k-mesh for the density of states, spin-polarised): 68 s on 16 vCPUs (Intel Xeon).", "r²SCAN+rVV10+SOC single point with density of states, 2 runs (24 atoms, 50 k-points, 400-point k-mesh for the density of states): 6.9 to 7.1 min each on 16 vCPUs (Intel Xeon).", "r²SCAN+rVV10+SOC single point with density of states (24 atoms, 50 k-points, 400-point k-mesh for the density of states): 48 min on 32 vCPUs (Intel Xeon).", "Together these used 34 vCPU-hours."]}}